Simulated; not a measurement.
{"formula": "Na3Fe2Br8", "space_group": "C2/m", "property": "magnetic ground state among collinear orders", "method": {"name": "r²SCAN+U+rVV10 (U = 2.5 eV on Fe)", "program": "dft", "known_error": "On oxides and halides with a U in our tests, it told rightly whether a magnet has a net moment or is an antiferromagnet in 158 of 184, missed measured ordered moments by 0.3 μB on average, and gave an order to 10 of 11 that really have none. Its competing phases and elements may have used any of our builds. Put on one zero, their energies agreed within 0.13 meV per atom in nine of ten, but about one magnetic run in fifty ended in another state."}, "notes": ["The moments are spins alone, and a site's is that within a sphere whose radius is about 0.4 of its atom's shortest bond.", "A label such as Br1 counts that element's sites, in the structure's order."], "caution": "Some of these results are doubtful; see the notes after them.", "structure": {"cell": {"a": 13.702, "b": 8.311, "c": 7.123, "beta": 111.11}, "sites": [["Na", "2a", 0, 0, 0], ["Na", "4h", 0, 0.2681, 0.5], ["Fe", "4i", 0.3157, 0, 0.8721], ["Br", "4i", 0.1235, 0, 0.7382], ["Br", "4i", 0.3608, 0, 0.2304], ["Br", "8j", 0.1283, 0.2617, 0.2497]], "relaxed_in": "r²SCAN+U+rVV10 (U = 2.5 eV on Fe)", "starting_structure": "a calculated one from the Alexandria database"}, "values": {"magnetic_order": "ferromagnetic", "kind_of_order_is_decided_in_this_method": false, "net_moment_μB_per_formula_unit": 9.0, "magnetisation_T": 0.28, "site_moments_μB": {"Fe": 3.75, "Br1": 0.07, "Br2": 0.08, "Br3": 0.09}, "spin_polarisation_at_fermi_level_percent": -100, "whole_band_gap_of_the_insulating_spin_eV": 4.43, "list_of_orders": [{"order": "parallel spins", "energy_meV_per_magnetic_atom": 0}, {"order": "spins opposed in none of the Fe–Fe pairs at 4.71 Å, half at 5.12 Å, half at 6.46 Å and none at 7.12 Å", "energy_meV_per_magnetic_atom": 2.9}, {"order": "spins opposed in none of the Fe–Fe pairs at 4.71 Å, half at 5.12 Å, half at 6.46 Å and all at 7.12 Å", "energy_meV_per_magnetic_atom": 3.2}, {"order": "spins opposed in none of the Fe–Fe pairs at 4.71 Å, all at 5.12 Å, none at 6.46 Å and all at 7.12 Å", "energy_meV_per_magnetic_atom": 3.8}, {"order": "spins opposed in all of the Fe–Fe pairs at 4.71 Å, none at 5.12 Å, none at 6.46 Å and none at 7.12 Å", "energy_meV_per_magnetic_atom": 10.0}]}, "ground_state": {"method": "r²SCAN+U+rVV10", "program": "dft", "energy_above_hull_meV_per_atom": 66}, "notes_on_the_results": {"notes": ["By their coarse meshes of k-points, the list's energies can be several meV off.", "The polarisation is averaged over about 0.1 eV, and is negative since it favours the minority spin.", "The magnetic order is undecided, since the lowest states are too close to rank with confidence. One of them has opposed spins and no net moment, and the values are for another.", "This is the lowest state found from 14 collinear starts. The list's distances and energies, per Fe, are from rougher runs with fewer k-points, on the structure relaxed from parallel spins. With the full k-points, and relaxed only where that promised a gain, the best other state lies 3.0 meV per Fe higher. The list leaves out further states, from +4.0 up.", "The electrons with a U may settle in several states, and this is the lowest that a search found in this cell.", "It is a half-metal, with its gap in the majority spin.", "The crystal comes out as a metal with its U, which suits insulators: a U favours moments, and an order of charges or orbitals that would open a gap can be missed."]}}